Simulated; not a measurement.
{"formula": "CsSn2Br5", "space_group": "I4/mcm", "property": "Seebeck coefficient against doping and temperature", "of": {"carriers": "holes"}, "method": {"name": "Boltzmann equation at a constant relaxation time, on HSE06's bands with spin–orbit coupling, as our own script fitted them to its levels and r²SCAN's", "program": "The DFT code and BoltzTraP2 26.3.1", "known_error": "In our only tests with gaps over 1 eV in r²SCAN, on three oxides and TiCoSb, whose gaps reach 2.2 eV, it fell short of all 14 measured coefficients, typically by a third."}, "notes": ["BoltzTraP2 interpolated the bands from 158 k-points that symmetry leaves distinct, and misses further points near the edges by about 1 meV.", "Each mass is that of one parabolic band with as many holes and the same conductivity or Seebeck coefficient.", "The values without an axis are for grains of all orientations side by side.", "While one sign of carrier conducts, the coefficient depends on how the relaxation time changes with energy, and not on its length. The second set of values has scattering in proportion to the density of states, which in doped crystals missed measurements by more, nearly always falling short, and sometimes had the wrong sign.", "The highest power factor is sought among the dopings of 10¹⁷ to 10²¹ per cm³ that give the coefficient the carriers' own sign, and leave the Fermi level within 0.5 eV of the gap.", "Doping only moves the Fermi level in the static crystal's bands, which is crude at 10²¹ per cm³. Phonon drag and polarons are left out, and whether the crystal can be so doped or so heated isn't calculated.", "The remaining notes are on the crystal's structure and ground state.", "The gap of a halide in r²SCAN+rVV10 is typically 25 to 35% too narrow, by our tests."], "structure": {"cell": {"a": 8.443, "c": 15.165}, "sites": [["Cs", "4a", 0, 0, 0.25], ["Sn", "8h", 0.1818, 0.6818, 0], ["Br", "4c", 0, 0, 0], ["Br", "16l", 0.1582, 0.6582, 0.3698]], "relaxed_in": "r²SCAN+rVV10", "starting_structure": "a measured one from the Crystallography Open Database"}, "values": {"net_doping_per_cm3": [1e+18, 1e+19, 1e+20, 1e+21], "seebeck_coefficient_microvolt_per_K": {"300 K": [697, 499, 303, 123], "600 K": [764, 565, 367, 170], "900 K": [786, 588, 389, 187]}, "seebeck_coefficient_with_scattering_by_density_of_states_microvolt_per_K": {"300 K": [639, 441, 249, 105], "600 K": [752, 554, 357, 176], "900 K": [795, 596, 399, 205]}, "seebeck_coefficient_by_axis_microvolt_per_K": {"a": {"300 K": [701, 503, 307, 130], "600 K": [772, 573, 375, 179], "900 K": [793, 594, 396, 194]}, "c": {"300 K": [684, 486, 289, 97], "600 K": [732, 533, 334, 132], "900 K": [752, 553, 354, 150]}}, "conductivity_over_relaxation_time_1e18_per_ohm_m_s": {"300 K": [0.0099, 0.099, 0.97, 7.8], "600 K": [0.0073, 0.073, 0.72, 6.6], "900 K": [0.0061, 0.061, 0.61, 5.6]}, "conductivity_over_relaxation_time_by_axis_1e18_per_ohm_m_s": {"a": {"300 K": [0.011, 0.11, 1.1, 9.1], "600 K": [0.0088, 0.088, 0.87, 8.1], "900 K": [0.0076, 0.076, 0.76, 7.2]}, "c": {"300 K": [0.0071, 0.071, 0.69, 5.2], "600 K": [0.0043, 0.043, 0.42, 3.5], "900 K": [0.0031, 0.031, 0.3, 2.6]}}, "fermi_level_below_the_valence_band_top_eV": {"300 K": [-0.15, -0.09, -0.03, 0.05], "600 K": [-0.36, -0.24, -0.12, 0.02], "900 K": [-0.58, -0.4, -0.22, -0.02]}, "conductivity_mass_in_electron_masses": {"300 K": [2.8, 2.8, 2.9, 3.6], "600 K": [3.9, 3.9, 3.9, 4.3], "900 K": [4.6, 4.6, 4.6, 5.0]}, "seebeck_mass_in_electron_masses": {"300 K": [4.8, 4.8, 4.8, 4.6], "600 K": [4.1, 4.1, 4.0, 3.7], "900 K": [3.2, 3.2, 3.2, 2.9]}, "highest_power_factor_over_relaxation_time_1e10_W_per_m_K2_s": {"300 K": 13, "600 K": 19, "900 K": 20}, "doping_at_that_power_factor_per_cm3": {"300 K": 5e+20, "600 K": 8e+20, "900 K": 9e+20}, "seebeck_coefficient_at_that_power_factor_microvolt_per_K": {"300 K": 173, "600 K": 187, "900 K": 194}, "gap_of_these_bands_eV": 3.02}, "ground_state": {"method": "r²SCAN+rVV10", "program": "dft", "energy_above_hull_meV_per_atom": 0, "magnetic_order": "none"}, "notes_on_the_results": {"notes": ["The bands are r²SCAN's, corrected by a fit to HSE06's own levels at 34 k-points. Near the edges the fit misses a point that is left out of it by about 1 meV, on average.", "The bands have a gap of 3.02 eV, against a gap of 2.56 eV in r²SCAN with spin–orbit coupling.", "Within 0.3 eV of their top, the valence bands have maxima at a point near k = (0.27, 0.27, 1) (4 valleys). Here k is in the reciprocal axes of the conventional cell. Valleys with a barrier of under 15 meV between them count as one."]}, "run_times": {"this_property": ["r²SCAN single point, 2 runs (16 atoms): 9 s (16 k-points) and 16 s (75 k-points) on 4 vCPUs (AMD EPYC).", "r²SCAN single point with band energies, 2 runs (16 atoms, 16 k-points): 6 s (bands at 26 k-points) and 8 s (bands at 38 k-points) on 16 vCPUs (AMD EPYC).", "r²SCAN+SOC single point with band energies, 6 runs (16 atoms, 16 k-points): from 10 s (bands at 4 k-points) to 88 s (bands at 88 k-points) on 16 vCPUs (AMD EPYC), summing to 3.5 min.", "Gaussian-process model of a hybrid's correction to the bands, 3 runs: 1 to 2 s each on 4 vCPUs (AMD EPYC), summing to 4 s.", "HSE06+SOC single point with band energies, 2 runs (16 atoms, 2×2×2 k-mesh, light settings): 72 s (bands at 12 k-points) and 1.7 min (bands at 18 k-points) on 32 vCPUs (AMD EPYC).", "BoltzTraP2, band interpolation and Boltzmann transport (16 atoms, 11 bands, 158 irreducible k-points): 5 s on 4 vCPUs (Intel Xeon).", "BoltzTraP2, band interpolation and search for valleys (16 atoms, 11 bands, 158 irreducible k-points): 2 s on 4 vCPUs (Intel Xeon).", "Together these used 2.6 vCPU-hours."]}}